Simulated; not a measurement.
{"formula": "OsSbSe", "space_group": "P2_1/c", "property": "doping limits", "method": {"name": "r²SCAN supercells of the charged native defects, at one k-point, corrected for their size, and set against HSE06's band edges", "program": "VASP 6.6.1, with our DFT code for the band edges and the permittivity, and pydefect 0.10.1 for the correction", "known_error": "Where two crystals' limits differed by 0.75 eV or more, the one with the lower value had reached the higher measured carrier density in 26 of 26 p-type pairs, mostly against three oxides, and 36 of 47 n-type ones, and in wide gaps the limits can be too hopeful by 0.7 eV or more."}, "notes": ["The limits are from vacancies of Os, Sb and Se; interstitial Os, Sb and Se; the antisites Os on Sb, Os on Se, Sb on Os, Sb on Se, Se on Os and Se on Sb. Net charges are in brackets, with any spin. The elements' usual charges are no guide here, so each is taken with its electrons paired at growing charges of both signs, up to one that is too great for it, and beyond 4 only as far as its ions' full charges lead. Unpaired electrons are tried where one of those states has a level for them. A listed state needn't be the defect's stable one anywhere in the gap, and at a high charge may include carriers that the host traps beside it. A defect that rebuilds its bonds in a way that wasn't calculated may cost less, which would make a limit too hopeful. The supercell has 48 atoms, and its images lie 9.5 Å apart. There, at one mean-value k-point, away from Γ, VASP relaxed 195 defect structures with PBEsol, and then, with r²SCAN, each defect's best at each charge that it held. A relaxation stops, often at its first step in the second functional, once it is predicted to gain under 4 meV more in the first or 8 meV in the second, and that gain is counted. One that runs out of steps may have up to 50 meV left. The size correction (after Kumagai and Oba) uses a static permittivity of 24 to 26 by axis.", "A limit is the Fermi level at which the first of these native defects costs nothing, and says nothing of whether a dopant dissolves or is shallow.", "The remaining notes are on the crystal's structure and ground state.", "The gap in r²SCAN is typically 20 to 30% too narrow, by our tests.", "With spin–orbit coupling a gap in r²SCAN is usually too narrow, so it needn't be nearer the real one than the gap without."], "structure": {"cell": {"a": 6.414, "b": 6.338, "c": 6.454, "beta": 112.8}, "sites": [["Os", "4e", 0.2131, 0.0053, 0.2001], ["Sb", "4e", 0.3553, 0.635, 0.121], ["Se", "4e", 0.1502, 0.1331, 0.8175]], "relaxed_in": "r²SCAN", "starting_structure": "a calculated one from the Materials Project"}, "values": {"host_band_gap_eV": 1.79, "p_type_limit_above_valence_band_eV": -0.15, "n_type_limit_below_conduction_band_eV": 0.28, "growth_for_these_limits": "the best for each doping"}, "ground_state": {"method": "r²SCAN", "program": "our DFT code", "energy_above_hull_meV_per_atom": 0, "magnetic_order": "none"}, "notes_on_the_results": {"notes": ["Aligned by the mean electrostatic potential, HSE06's valence-band top lies 0.37 eV below r²SCAN's, and its conduction-band bottom 0.18 eV above r²SCAN's, whose gap is 1.24 eV with the supercell's settings. These values leave out spin–orbit coupling, which narrows the ground state's gap by 0.12 eV. The chemical potentials are bounded by the crystal's competing phases, calculated in our DFT code with r²SCAN at 0 K. Any lower form of its own formula is ignored.", "p-type limit: −0.15 eV, counted from the valence-band top into the gap, and so inside the band. Only with the Fermi level there would Se on Sb (+) cost nothing. By HSE06's edges that is too near the edge to tell whether p-type doping is hindered. This is in the growth that favours p-type doping most, with chemical potentials, counted from the elements at 0 K, of 0.00 eV for Os, −0.09 eV for Sb and −0.63 eV for Se, in equilibrium with elemental Os and solid OsSb₂ from the Materials Project.", "In that growth, with the Fermi level at the valence-band top, the formation energies, in the order in which the donors would pin it, are 0.15 eV for Se on Sb (+), 2.16 eV for Se on Os (4+), 2.31 eV for Sb on Os (4+, spin 1/2), 1.89 eV for Se on Os (3+, spin 1/2), 2.03 eV for Os on Sb (3+), 3.48 eV for interstitial Sb (5+), 2.80 eV for interstitial Os (4+), 2.20 eV for the Os vacancy (3+, spin 1/2), 2.20 eV for Sb on Os (3+, spin 1), 2.56 eV for interstitial Os (3+, spin 1/2), 1.78 eV for Se on Os (2+), 1.89 eV for the Os vacancy (2+), 3.96 eV for interstitial Sb (4+, spin 1/2), 0.99 eV for Sb on Se (+), 4.07 eV for interstitial Se (4+), 2.20 eV for Sb on Os (2+, spin 1/2), 2.34 eV for Os on Sb (2+, spin 1/2), 3.68 eV for the Sb vacancy (3+), 2.47 eV for Os on Se (2+), 2.60 eV for interstitial Os (2+), 4.19 eV for interstitial Sb (3+), 4.65 eV for interstitial Se (3+, spin 1/2), 1.66 eV for the Os vacancy (+, spin 1/2), 3.47 eV for the Sb vacancy (2+, spin 1/2), 4.19 eV for interstitial Se (2+), 4.44 eV for the Se vacancy (2+), 2.51 eV for Se on Os (+, spin 1/2), 5.08 eV for interstitial Sb (2+, spin 1/2), 2.65 eV for Sb on Os (+), 2.75 eV for Os on Sb (+, spin 1), 2.90 eV for Os on Se (+, spin 1/2), 3.56 eV for interstitial Os (+, spin 1/2), 4.06 eV for the Sb vacancy (+), 4.77 eV for interstitial Sb (+) and 4.97 eV for interstitial Se (+, spin 1/2). Where a defect costs more at a greater charge, by these energies it never takes that charge with the Fermi level in the gap. Se on Sb (+) has 3 Os at 2.56 to 2.61 Å and 1 Se at 2.79 Å, where Sb had 3 Os at 2.64 to 2.68 Å and 1 Se at 2.74 Å.", "n-type limit: 0.28 eV, counted from the conduction-band bottom into the gap. With the Fermi level there, Sb on Se (−) costs nothing. By HSE06's edges that is too near the edge to tell whether n-type doping is hindered. This is in the growth that favours n-type doping most, with chemical potentials, counted from the elements at 0 K, of −0.16 eV for Os, −0.24 eV for Sb and −0.32 eV for Se, in equilibrium with solid Sb₂Se₃ from the Materials Project and solid OsSe₂ from the Materials Project.", "In that growth, with the Fermi level at the conduction-band bottom, the formation energies, in the order in which the acceptors would pin it, are −0.28 eV for Sb on Se (−), −0.03 eV for the Os vacancy (4−), 0.16 eV for the Os vacancy (3−, spin 1/2), 0.52 eV for the Os vacancy (2−), 0.94 eV for Se on Sb (3−), 1.66 eV for the Sb vacancy (4−, spin 1/2), 2.10 eV for the Sb vacancy (5−), 0.88 eV for Se on Sb (2−, spin 1/2), 1.69 eV for the Sb vacancy (3−), 2.46 eV for the Se vacancy (4−), 3.54 eV for Os on Se (5−, spin 1/2), 2.29 eV for the Se vacancy (3−, spin 1/2), 3.12 eV for Os on Se (4−, spin 1), 3.33 eV for interstitial Os (4−), 2.69 eV for Sb on Os (3−), 0.94 eV for Se on Sb (−), 2.83 eV for Os on Se (3−, spin 1/2), 3.80 eV for Se on Os (4−), 2.96 eV for Os on Sb (3−), 2.03 eV for the Sb vacancy (2−, spin 1/2), 3.22 eV for interstitial Os (3−, spin 1/2), 2.26 eV for the Se vacancy (2−), 3.41 eV for Se on Os (3−, spin 1/2), 1.33 eV for the Os vacancy (−, spin 1/2), 5.54 eV for interstitial Se (4−), 2.86 eV for Os on Se (2−), 2.96 eV for Os on Sb (2−, spin 1/2), 3.08 eV for Se on Os (2−), 3.08 eV for Sb on Os (2−, spin 1/2), 3.21 eV for interstitial Os (2−), 6.60 eV for interstitial Sb (4−, spin 1/2), 6.80 eV for interstitial Sb (3−, spin 1), 2.64 eV for the Sb vacancy (−), 5.31 eV for interstitial Se (2−), 2.93 eV for Se on Os (−, spin 1/2), 2.99 eV for Os on Sb (−), 3.03 eV for Sb on Os (−), 3.08 eV for the Se vacancy (−, spin 1/2), 3.34 eV for Os on Se (−, spin 1/2), 7.04 eV for interstitial Sb (2−, spin 1/2), 3.61 eV for interstitial Os (−, spin 1/2), 5.16 eV for interstitial Sb (−) and 5.27 eV for interstitial Se (−, spin 1/2). Where a defect costs more at a greater charge, by these energies it never takes that charge with the Fermi level in the gap. Sb on Se (−) has 3 Os at 2.57 to 2.60 Å and 1 Sb at 2.76 Å, where Se had 3 Os at 2.45 to 2.50 Å and 1 Sb at 2.74 Å.", "The Os vacancy (4+), the Se vacancy (4+), the Se vacancy (+), the Se vacancy (3+), interstitial Os (5+), Os on Se (4+), Os on Se (3+), Sb on Se (3+), Sb on Se (2+), Se on Sb (3+) and Se on Sb (2+) are left out, since each doesn't hold that charge here, and takes electrons from the valence band or from distant atoms. The Se vacancy (5−), interstitial Se (3−), Sb on Se (3−), Sb on Se (2−), Se on Sb (5−) and Se on Sb (4−) are left out, since each doesn't hold that charge here, and gives electrons to the conduction band or to distant atoms. Whether a defect holds a charge was tested only in PBEsol or r²SCAN, so a state that is left out might be held with the Fermi level between r²SCAN's band edge and HSE06's. The p-type limit lies beyond r²SCAN's own band edge, so such a state could pin the Fermi level sooner. A hole or an electron in a wide orbital that is made of a band's own states is taken to move with that band's edge from r²SCAN to HSE06. The formation energies above include that change, which is 0.75 eV for the Os vacancy (2+), 1.12 eV for the Os vacancy (3+, spin 1/2), 0.75 eV for the Sb vacancy (+), 0.75 eV for the Sb vacancy (3+), 0.37 eV for the Sb vacancy (2+, spin 1/2), 1.49 eV for the Se vacancy (2+), 0.75 eV for interstitial Os (4+), 0.37 eV for interstitial Os (3+, spin 1/2), 0.37 eV for Sb on Os (3+, spin 1), 0.75 eV for Sb on Os (4+, spin 1/2), 0.75 eV for Sb on Se (+), 0.75 eV for Se on Os (4+), 0.37 eV for Se on Os (3+, spin 1/2), 0.36 eV for the Sb vacancy (5−), 0.18 eV for the Sb vacancy (4−, spin 1/2), 0.36 eV for the Se vacancy (4−), 0.18 eV for the Se vacancy (3−, spin 1/2), 0.18 eV for interstitial Sb (3−, spin 1), 0.18 eV for interstitial Sb (2−, spin 1/2), 0.18 eV for interstitial Sb (4−, spin 1/2), 0.36 eV for interstitial Se (2−), 0.18 eV for interstitial Se (−, spin 1/2), 0.36 eV for Os on Sb (3−), 0.18 eV for Os on Sb (2−, spin 1/2), 0.18 eV for Os on Se (4−, spin 1), 0.36 eV for Os on Se (5−, spin 1/2), 0.18 eV for Sb on Os (2−, spin 1/2), 0.36 eV for Se on Os (2−), 0.73 eV for Se on Os (4−), 0.18 eV for Se on Os (−, spin 1/2), 0.55 eV for Se on Os (3−, spin 1/2), 0.36 eV for Se on Sb (−), 0.36 eV for Se on Sb (3−) and 0.36 eV for Se on Sb (2−, spin 1/2)."]}, "run_times": {"this_property": ["Our DFT code, r²SCAN single point (12 atoms, 40 k-points): 10 s on 4 vCPUs (Intel Xeon).", "Our DFT code, HSE06 single point with band energies (12 atoms, 72 k-points, bands at 7 k-points): 4.8 min on 16 vCPUs (Intel Xeon).", "Our DFT code, r²SCAN single point with band energies (12 atoms, 80 k-points, bands at 4 k-points): 17 s on 4 vCPUs (Intel Xeon).", "Our DFT code, r²SCAN DFPT Γ-point phonons, permittivity and Born charges with their ground state (12 atoms, 96 k-points, further k-points of its own for the field's response): 1.8 min on 16 vCPUs (Intel Xeon).", "pydefect, finite-size charge corrections, 294 runs: 1 to 4 s each on 4 vCPUs, summing to 12 min.", "Its runs, timed or not, include those on the perfect crystal, and any on an element, but not those behind its hull of competing phases."]}}